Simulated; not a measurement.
{"formula": "SrCr6Ge6", "space_group": "Amm2", "property": "relaxed structure and formation energy", "method": {"name": "r²SCAN", "program": "dft", "known_error": "On magnetic metals in our tests, it missed measured formation enthalpies by 0.08 eV per atom and volumes by 2% on average. Its competing phases and elements may have used any of our builds. Put on one zero, their energies agreed within 0.13 meV per atom in nine of ten, but about one magnetic run in fifty ended in another state."}, "notes": ["A learned potential took the relaxation's first steps, and DFT finished it. No distortion of lower symmetry was looked for, except any that an order of spins or orbitals brings, so the crystal may be unstable against one.", "The hull is built from a list of measured and predicted phases of these elements, in the same method. Most of those were relaxed by a learned potential and then loosely by DFT, which in a few left the potential's cell as it was.", "In our tests the cohesive energies of 22 transition metals missed by 0.4 eV per atom on average, and a compound carries its elements' errors in proportion.", "The states at the Fermi level are averaged over about 0.1 eV.", "A label such as Cr1 counts that element's sites, in the structure's order.", "Our list of phases has no other structure of this formula, so none was compared.", "r²SCAN puts the magnetic metals Cr, Fe and Co too low in energy beside many of their compounds, so one that has been made can seem unstable, most of all where that element is among its competing phases. In our tests, the formation energies of CoSb, Co₂P, Zr₂Co, HfCo₂, FeGe, FeSi and Cr₃Si lay about 0.1 to 0.2 eV per atom above measured ones, but those of Pt's alloys with Cr or Fe (CrPt₃, FePt, FePt₃ and Fe₃Pt) lay about as far below.", "r²SCAN can give a metal moments that are too large, or that the real one lacks, and can choose the wrong order.", "r²SCAN's large moments on Cr made several metals' volumes over 5% too large in our tests."], "caution": "Some of these results are doubtful; see the notes after them.", "structure": {"cell": {"a": 8.341, "b": 9.605, "c": 5.396}, "sites": [["Sr", "2a", 0, 0, 0], ["Cr", "4c", 0.2567, 0, 0.4819], ["Cr", "8f", 0.253, 0.2437, 0.2618], ["Ge", "4c", 0.351, 0, 0.982], ["Ge", "4d", 0, 0.1653, 0.5054], ["Ge", "4e", 0.5, 0.169, 0.5153]], "relaxed_in": "r²SCAN", "before_relaxation": {"source": "a guess, made by putting other elements into a structure that a learned potential had relaxed, and scaling its cell", "space_group": "P6/mmm", "cell": {"a": 5.337, "c": 8.36}, "sites": [["Sr", "1a", 0, 0, 0], ["Cr", "6i", 0.5, 0, 0.2518], ["Ge", "2c", "1/3", "2/3", 0], ["Ge", "2d", "1/3", "2/3", 0.5], ["Ge", "2e", 0, 0, 0.3431]]}}, "values": {"formation_energy_eV_per_atom": -0.101, "energy_above_hull_meV_per_atom": 40, "cohesive_energy_eV_per_atom": 3.64, "band_gap_eV": 0.0, "states_at_fermi_level_per_eV_per_atom": 0.31, "unenhanced_sommerfeld_coefficient_mJ_per_K2_per_mol_of_atoms": 0.73, "density_g_per_cm3": 6.42, "volume_Å3_per_atom": 16.63, "magnetic_order": "antiferromagnetic", "kind_of_order_is_decided_in_this_method": true, "net_moment_μB_per_formula_unit": 0.0, "dimensions_of_bonding": 3, "is_polar": true, "nearest_neighbours_Å": {"Ge–Ge": 2.49, "Cr–Ge": 2.58, "Sr–Ge": 2.93}, "neighbours": {"Sr": "8 Ge at 2.93 to 3.21 Å and 12 Cr at 3.37 to 3.52 Å", "Cr1": "6 Ge (2 at 2.60, 2 at 2.67 and 2 at 2.81 Å), 4 Cr (2 at 2.62 and 2 at 2.89 Å) and 1 Sr at 3.37 Å", "Cr2": "6 Ge at 2.58 to 2.90 Å, 4 Cr (1 at 2.62, 2 at 2.70 and 1 at 2.89 Å) and 2 Sr at 3.45 and 3.49 Å", "Ge1": "1 Ge at 2.49 Å, 6 Cr (2 at 2.81, 2 at 2.85 and 2 at 2.90 Å) and 1 Sr at 2.93 Å", "Ge2": "6 Cr (2 at 2.60 and 4 at 2.67 Å), 3 Sr (1 at 3.11, 1 at 3.16 and 1 at 3.21 Å) and 3 Ge (2 at 3.15 and 1 at 3.18 Å)", "Ge3": "6 Cr (2 at 2.58, 2 at 2.59 and 2 at 2.60 Å)"}, "lowest_mixture_of_other_formulas": [{"formula": "Cr5Ge3", "space_group": "I4/mcm", "share_of_atoms": 0.739, "formation_energy_eV_per_atom": -0.012, "structure_is_from": "the Materials Project"}, {"formula": "SrGe2", "space_group": "P-3m1", "share_of_atoms": 0.231, "formation_energy_eV_per_atom": -0.572, "structure_is_from": "the Materials Project"}, {"formula": "Ge", "share_of_atoms": 0.031}], "energy_above_that_mixture_meV_per_atom": 40}, "notes_on_the_results": {"notes": ["The crystal's relaxation began in space group P6/mmm with 13 atoms in the primitive cell, and didn't keep that symmetry.", "The formation energy is relative to fcc Sr (ferromagnetic in r²SCAN, unlike the real metal; the moments lower that metal by about 8 meV per Sr atom), antiferromagnetic bcc Cr and diamond Ge.", "A non-collinear magnetic order, of which none was calculated, is likely to be lower."]}, "run_times": {"relaxation_and_ground_state": ["The learned potential PET-OMat, first guess at the structure, which DFT may not use (13 atoms): 11 s on 4 vCPUs (AMD EPYC).", "r²SCAN single point, 16 runs (13 atoms): from 13 s (245 k-points, light settings) to 52 s (245 k-points, spin-polarised, light settings) on 4 vCPUs, summing to 7.4 min.", "r²SCAN single point, 27 runs (spin-polarised): from 7 s (13 atoms, 245 k-points, light settings) to 93 s (26 atoms, 300 k-points) on 16 vCPUs, summing to 10 min.", "r²SCAN relaxation, 14 runs (spin-polarised): from 8 s (13 atoms, 245 k-points, 2 steps) to 2.2 min (26 atoms, 120 k-points, 9 steps) on 16 vCPUs (AMD EPYC), summing to 11 min.", "r²SCAN single point with band energies (26 atoms, 300 k-points, bands at 116 k-points, spin-polarised): 2.8 min on 16 vCPUs (AMD EPYC).", "Together these used 7.0 vCPU-hours."]}}